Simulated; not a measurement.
{"formula": "Cu2O", "space_group": "Imma", "property": "lattice thermal conductivity", "of": {"temperature_K": 300}, "method": {"name": "harmonic phonons by finite displacements in r²SCAN", "program": "Our DFT code for the forces and phonopy 4.13 for the interpolation, with our own scripts for the force constants and sums", "known_error": "In our tests of r²SCAN, 11 of 136 crystals with a measured structure had an imaginary mode, and in 7 crystals whose lowest mode was at 20i to 73i cm⁻¹, VASP's lay within 9 cm⁻¹ of it."}, "notes": ["The electrons are smeared by 0.15 eV, which weakens any anomaly that comes from the Fermi surface.", "In a metal an imaginary mode can depend on the functional: in our test on a compound without moments, one of about 70i cm⁻¹ in r²SCAN was a real 75 in PBEsol.", "The k-points can move a metal's low modes far: in our tests a denser mesh raised one by half in one metal, and made a large imaginary one real in another.", "Wavevectors q are in the reciprocal axes of the conventional cell.", "The remaining notes are on the crystal's structure and ground state.", "r²SCAN binds monovalent Cu in oxides too weakly against divalent Cu and the metal, by about 0.1 eV for each Cu atom in our test against measurement. So it makes Cu₂O unstable against CuO and Cu, though the real one is stable.", "r²SCAN puts Cu's and Ag's filled d levels too high, so such a compound's gap is typically 0.8 to 1.5 eV too narrow, and can close."], "caution": "The crystal's structure or ground state is in some doubt; see the notes after the results.", "values": {"conductivity_W_per_m_K": null}, "structure": {"cell": {"a": 6.645, "b": 7.445, "c": 3.163}, "sites": [["Cu", "4a", 0, 0, 0], ["Cu", "4c", 0.25, 0.25, 0.25], ["O", "4e", 0, 0.25, 0.993]], "relaxed_in": "r²SCAN", "starting_structure": "a calculated one from the Open Quantum Materials Database"}, "ground_state": {"method": "r²SCAN", "program": "our DFT code", "energy_above_hull_meV_per_atom": 148, "magnetic_order": "none"}, "notes_on_the_results": {"notes": ["No conductivity was calculated, since the Boltzmann equation needs every phonon to be real.", "There are imaginary modes at 4 of the 12 wavevectors that were calculated. The lowest calculated mode is 24i cm⁻¹ at q = (1/2, 0, 1/2). It has 100% of its kinetic energy on Cu, and moves the atoms mostly along c. Cu moves furthest. So the crystal, as calculated, would probably distort at 0 K, unless zero-point motion prevents it. Heat can make such a structure stable, which harmonic phonons can't show.", "The remaining notes are on the crystal's structure and ground state.", "The crystal's relaxation began in space group Pnma with 12 atoms in the primitive cell, and ended within 0.03 Å of the higher symmetry of space group Imma.", "Another structure of this formula, a measured one (COD 9007497) in space group Pn-3m, lies 122 meV per atom below the crystal."]}, "run_times": {"this_property": ["Our DFT code, r²SCAN single point (6 atoms, 1,152 k-points): 21 s on 4 vCPUs (AMD EPYC).", "Our DFT code, r²SCAN single point, 92 runs: from 12 s (6 atoms, 2,880 k-points) to 2.7 min (24 atoms, 720 k-points) on 16 vCPUs, summing to 87 min.", "phonopy, phonon spectrum and thermal properties from given force constants (6 atoms): 2 s on 4 vCPUs (AMD EPYC).", "phonopy, phonon density of states from given force constants (6 atoms): 2 s on 4 vCPUs (AMD EPYC).", "Together these used 23 vCPU-hours."]}}